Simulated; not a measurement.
{"formula": "NaAc2MnO6", "space_group": "P2_1/c", "property": "band gap", "method": {"name": "HSE06, without phonons or spin–orbit coupling", "program": "The DFT code, with its own PAW data", "known_error": "In our tests on 44 magnetic insulators of 3d metals, HSE06 missed the measured gap, mostly an edge of absorption, by 0.7 eV on average, and was usually too wide."}, "notes": ["HSE06 can hold up moments and open a false gap in a compound that is really a metal, as many with one d electron or a mixed valence are.", "HSE06 with spin–orbit coupling isn't set up here for magnets.", "Spin–orbit coupling, which is left out, may change this gap.", "The remaining notes are on the crystal's structure and ground state.", "r²SCAN+U can choose the wrong magnetic order, or give one to a crystal that really has none."], "caution": "The crystal's structure or ground state is in some doubt; see the notes after the results.", "structure": {"cell": {"a": 5.702, "b": 5.757, "c": 9.87, "beta": 125.26}, "sites": [["Na", "2a", 0, 0, 0], ["Mn", "2d", 0.5, 0, 0.5], ["Ac", "4e", 0.2424, 0.0423, 0.7493], ["O", "4e", 0.1967, 0.188, 0.4644], ["O", "4e", 0.2764, 0.7312, 0.4619], ["O", "4e", 0.3409, 0.0183, 0.271]], "relaxed_in": "r²SCAN+U (U = 1.7 eV on Mn)", "starting_structure": "a calculated one from the Alexandria database"}, "values": {"band_gap_eV": 0.34, "gap_type": null, "least_direct_gap_eV": null, "band_gap_with_spin_orbit_eV": null, "sizes_of_the_largest_moments_within_atomic_spheres_μB": {"Mn": 2.73, "O": 0.5}}, "ground_state": {"method": "r²SCAN+U", "program": "dft", "energy_above_hull_meV_per_atom": 62, "band_gap_eV": 0.0, "band_gap_with_spin_orbit_eV": 0.0, "magnetic_order": "ferromagnetic"}, "notes_on_the_results": {"notes": ["By itself the majority spin has a gap of 0.34 eV, and the minority spin one of 4.82.", "The band edges were sought over the whole zone, but the least direct gap wasn't.", "HSE06's state is the lowest that the DFT code found in a search among other orbitals, spin states and valences, in the ground state's cell and magnetic order.", "It lies 2.1 meV per atom below the state that HSE06 reaches without a search, which has no gap.", "Atoms of O whose moments are alike in size in r²SCAN+U, at about 0.16 μB, have from 0.12 to 0.50 μB in it.", "Its electrons have less symmetry than the structure, which wasn't relaxed in that state.", "A distortion would probably widen the gap.", "The search can miss a lower state, and doesn't try orders of the charges or orbitals that need a larger cell.", "The gap is from a k-mesh of 24 points, and changes by under 1% on one of 72.", "The remaining notes are on the crystal's structure and ground state.", "The crystal comes out as a metal with its U, which suits insulators: a U favours moments, and an order of charges or orbitals that would open a gap can be missed."]}, "run_times": {"this_property": ["HSE06 single point (20 atoms, 24 k-points, spin-polarised): 3.6 min on 16 vCPUs (Intel Xeon).", "HSE06 search for a lower state of the electrons (20 atoms, 24 k-points, spin-polarised): 12 min on 16 vCPUs (Intel Xeon).", "HSE06 single point with a search for the band edges (20 atoms, 24 k-points, spin-polarised): 44 s on 16 vCPUs (Intel Xeon).", "HSE06 single point with a search for the band edges, on a denser k-mesh (20 atoms, 72 k-points, spin-polarised): 3.6 min on 16 vCPUs (Intel Xeon).", "Together these used 5.4 vCPU-hours."]}}